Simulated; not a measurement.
{"formula": "Sn4SbTeSe2", "space_group": "P2/m", "property": "orbital make-up of the electronic states", "method": {"name": "r²SCAN+rVV10, with Löwdin's projections of the states", "program": "our DFT code", "known_error": "In our tests on 61 crystals, our DFT code and VASP agreed within 0.05 eV on a centre and 1 point on a share nine times in ten, but another choice of orbitals often changes a share by 10 to 60% of itself, and typically moves a centre by 0.1 eV, or by 0.3 for an early metal's d and 0.7 for a metal's p."}, "notes": ["Our DFT code projects the states on free atoms' orbitals, made orthogonal by Löwdin's method, and our own script averages over energy, so counts and shares are approximate.", "A shell's centre is the mean energy of the middle 80% of its filled states, over all its element's atoms, and its marks are the means around their 10% and 90% points. Its count includes its share of the bonds, so a formally empty shell has one too.", "Energies are from the Fermi level, and states are counted down to −17 eV. A shell may have gaps between its marks, so its centre is a mean and needn't be a level. Weight in a distant band can pull a mark far out, and the centre too.", "Densities of states are of both spins, and are converged to about 5%, except beside narrow peaks and in dips. Those at the Fermi level are averaged over about 0.1 eV, so beside a steep edge they take in its tail.", "The rest of the states lies in shells that aren't named, such as most elements' outer s, or in no orbital, as between the atoms.", "These states are calculated without spin–orbit coupling, which would split Sb 5p, Se 4p, Sn 5p and Te 5p."], "values": {"filled_shells": {"Sn 5s": {"electrons_per_atom": 1.8, "centre_eV": -6.24, "lower_mark_eV": -9.4, "upper_mark_eV": -1.0}, "Sn 5p": {"electrons_per_atom": 2.0, "centre_eV": null, "lower_mark_eV": null, "upper_mark_eV": -0.9}, "Sb 5s": {"electrons_per_atom": 1.6, "centre_eV": -9.12, "lower_mark_eV": -10.4, "upper_mark_eV": -4.9}, "Sb 5p": {"electrons_per_atom": 3.5, "centre_eV": -2.65, "lower_mark_eV": -7.2, "upper_mark_eV": -0.4}, "Te 5s": {"electrons_per_atom": 1.8, "centre_eV": -11.55, "lower_mark_eV": -12.2, "upper_mark_eV": -7.1}, "Te 5p": {"electrons_per_atom": 4.3, "centre_eV": -3.08, "lower_mark_eV": -6.7, "upper_mark_eV": -1.0}, "Se 4p": {"electrons_per_atom": 4.4, "centre_eV": -3.28, "lower_mark_eV": -6.6, "upper_mark_eV": -1.0}}, "states_at_the_fermi_level_per_eV_per_atom": 0.38, "mean_states_per_eV_per_atom_in_ranges_from_the_fermi_level": {"−1.5 to 0 eV": 0.49, "−0.3 to 0 eV": 0.54, "0 to 0.3 eV": 0.31, "0 to 1.5 eV": 0.26}, "shares_at_the_fermi_level_percent": {"Sn 5p": 25, "Se 4p": 23, "Sn 5s": 22, "Sb 5p": 19, "Te 5p": 7, "Sb 5s": 1, "the rest": 4}, "states_at_the_fermi_level_per_eV_per_atom_of_its_element": {"Sn 5s": 0.17, "Sn 5p": 0.19, "Sb 5s": 0.02, "Sb 5p": 0.57, "Te 5s": 0.013, "Te 5p": 0.2, "Se 4p": 0.35}}, "structure": {"cell": {"a": 7.404, "b": 4.307, "c": 7.491, "beta": 109.57}, "sites": [["Sn", "2m", 0.2626, 0, 0.7595], ["Sn", "2n", 0.2561, 0.5, 0.2458], ["Sb", "1a", 0, 0, 0], ["Te", "1f", 0, 0.5, 0.5], ["Se", "1e", 0.5, 0.5, 0], ["Se", "1g", 0.5, 0, 0.5]], "relaxed_in": "r²SCAN+rVV10", "starting_structure": "a calculated one from the Alexandria database"}, "ground_state": {"method": "r²SCAN+rVV10", "program": "our DFT code", "energy_above_hull_meV_per_atom": 62, "magnetic_order": "none"}, "notes_on_the_results": {"notes": ["Part of Sn 5p lies far down, among the s bands, which pull its lower mark down to −11.2 eV, and can pull its centre too, which comes out at −3.83 eV, so neither is given as a value.", "Within 1.5 eV of the Fermi level the density of states, per eV and atom and averaged over about 0.1 eV, is highest (0.74) at +1.40 eV. Within 1.5 eV of the Fermi level it is lowest (0.014) at +0.70 eV."]}, "run_times": {"this_property": ["Our DFT code, r²SCAN+rVV10 single point with density of states (8 atoms, 200 k-points, 1,500-point k-mesh for the density of states): 39 s on 16 vCPUs (AMD EPYC)."]}}